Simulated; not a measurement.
{"formula": "Y6C2PTe3", "space_group": "C2/m", "property": "relaxed structure and formation energy", "method": {"name": "r²SCAN", "program": "dft", "known_error": "On compounds other than oxides and halides in our tests, it missed measured formation enthalpies by 0.06 eV per atom and volumes by 1.6% on average. Its competing phases and elements may have used any of our builds. Put on one zero, their energies agreed within 0.13 meV per atom in nine of ten, but about one magnetic run in fifty ended in another state."}, "notes": ["A learned potential took the relaxation's first steps, and DFT finished it. No distortion of lower symmetry was looked for, except any that an order of spins or orbitals brings, so the crystal may be unstable against one.", "The values with spin–orbit coupling rest on a further run, with no atom moved. All the others leave it out.", "The hull is built from a list of measured and predicted phases of these elements, in the same method. Most of those were relaxed by a learned potential and then loosely by DFT, which in a few left the potential's cell as it was.", "In our tests the cohesive energies of 22 transition metals missed by 0.4 eV per atom on average, and a compound carries its elements' errors in proportion.", "The states at the Fermi level are averaged over about 0.1 eV.", "A label such as Y1 counts that element's sites, in the structure's order.", "Our list of phases has no other structure of this formula, so none was compared."], "values": {"formation_energy_eV_per_atom": -1.326, "energy_above_hull_meV_per_atom": 8, "cohesive_energy_eV_per_atom": 5.5, "band_gap_eV": 0.0, "states_at_fermi_level_per_eV_per_atom": 0.24, "unenhanced_sommerfeld_coefficient_mJ_per_K2_per_mol_of_atoms": 0.57, "density_g_per_cm3": 5.7, "volume_Å3_per_atom": 23.59, "magnetic_order": "none", "formation_energy_with_spin_orbit_eV_per_atom": -1.322, "band_gap_with_spin_orbit_eV": 0.0, "states_at_fermi_level_with_spin_orbit_per_eV_per_atom": 0.24, "dimensions_of_bonding": 3, "is_polar": false, "nearest_neighbours_Å": {"Y–C": 2.59, "Y–P": 2.79, "Y–Te": 3.02}, "neighbours": {"Y1": "2 C at 2.59 Å, 1 P at 2.79 Å, 3 Te (1 at 3.02 and 2 at 3.14 Å) and 3 Y (1 at 3.34 and 2 at 3.66 Å) [YC₂PTe₃ octahedron, angles 74 to 100°]", "Y2": "2 C at 2.59 and 2.60 Å, 1 P at 2.80 Å, 3 Te (1 at 3.04, 1 at 3.17 and 1 at 3.18 Å) and 3 Y (1 at 3.38, 1 at 3.66 and 1 at 3.67 Å) [YC₂PTe₃ octahedron, angles 76 to 99°]", "C": "6 Y (4 at 2.59 and 2 at 2.60 Å)", "P": "6 Y (2 at 2.79 and 4 at 2.80 Å)", "Te1": "6 Y (2 at 3.02 and 4 at 3.17 Å)", "Te2": "6 Y (2 at 3.04, 2 at 3.14 and 2 at 3.18 Å)"}, "lowest_mixture_of_other_formulas": [{"formula": "Y2CTe", "space_group": "P6_3/mmc", "share_of_atoms": 0.667, "formation_energy_eV_per_atom": -1.092, "structure_is_from": "OQMD"}, {"formula": "Y2PTe", "space_group": "P6_3/mmc", "share_of_atoms": 0.333, "formation_energy_eV_per_atom": -1.819, "structure_is_by_analogy": true}], "energy_above_that_mixture_meV_per_atom": 8}, "structure": {"cell": {"a": 6.849, "b": 11.849, "c": 7.341, "beta": 108.14}, "sites": [["Y", "4i", 0.2918, 0, 0.8068], ["Y", "8j", 0.2434, 0.1784, 0.1967], ["C", "4g", 0, 0.3328, 0], ["P", "2a", 0, 0, 0], ["Te", "2d", 0, 0.5, 0.5], ["Te", "4h", 0, 0.1603, 0.5]], "relaxed_in": "r²SCAN", "before_relaxation": {"source": "a calculated one from the Alexandria database", "space_group": "C2/m", "cell": {"a": 6.841, "b": 11.842, "c": 7.376, "beta": 108.04}, "sites": [["Y", "4i", 0.2919, 0, 0.8075], ["Y", "8j", 0.2436, 0.1783, 0.1962], ["C", "4g", 0, 0.3328, 0], ["P", "2a", 0, 0, 0], ["Te", "2d", 0, 0.5, 0.5], ["Te", "4h", 0, 0.1599, 0.5]]}}, "notes_on_the_results": {"notes": ["Through its 2 C, 1 P and 3 Te, each Y shares edges with 12 Y, and corners with 6 Y (Y–C/P/Te–Y 172 to 180°).", "The formation energy is relative to hcp Y (ferromagnetic in r²SCAN, unlike the real metal; the moments lower that metal by about 40 meV per Y atom), graphite, black P (measured enthalpies usually start from red P or else from white P, which lies higher) and trigonal Te.", "No lower state came from starting with parallel spins."]}, "run_times": {"relaxation_and_ground_state": ["The learned potential PET-MAD, first guess at the structure, which DFT may not use (12 atoms): 13 s on 4 vCPUs (AMD EPYC).", "r²SCAN single point, 2 runs (12 atoms): 18 s (32 k-points, spin-polarised) and 18 s (5×5×5 k-mesh, light settings) on 4 vCPUs (AMD EPYC).", "r²SCAN single point, 3 runs (12 atoms): from 11 s (5×5×5 k-mesh, spin-polarised, light settings) to 14 s (360 k-points) on 16 vCPUs (AMD EPYC), summing to 36 s.", "r²SCAN relaxation (12 atoms, 160 k-points, 6 steps): 19 s on 16 vCPUs (AMD EPYC).", "r²SCAN single point with band energies (12 atoms, 180 k-points, bands at 227 k-points): 18 s on 16 vCPUs (AMD EPYC).", "r²SCAN single point with density of states (12 atoms, 84 k-points, 672-point k-mesh for the density of states): 16 s on 16 vCPUs (AMD EPYC).", "r²SCAN+SOC single point with density of states (12 atoms, 84 k-points, 672-point k-mesh for the density of states): 53 s on 16 vCPUs (AMD EPYC).", "Together these used 41 vCPU-minutes."]}}